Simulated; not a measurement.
{"formula": "Ag6AuIn2", "space_group": "C2/m", "property": "plasma frequency and Fermi velocity", "method": {"name": "r²SCAN", "program": "The DFT code and BoltzTraP2 26.3.1", "known_error": "In our tests on 28 metals, its plasma frequencies missed the measured ones by 13% in the median and were mostly too high, most of all in the magnets Fe and FeSn, at 1.7 and 2.6 times the measured."}, "notes": ["BoltzTraP2 interpolated the bands from 7082 irreducible k-points. The sums over the Fermi surface are at 300 K, without spin–orbit coupling. The plasma frequency is Drude's, unscreened. All electrons are taken to have one mean free path λ, which isn't calculated. Correlations that make electrons heavier are left out."], "structure": {"cell": {"a": 9.51, "b": 4.166, "c": 8.878, "beta": 111}, "sites": [["Ag", "4i", 0.0073, 0, 0.6659], ["Ag", "4i", 0.3297, 0, 0.112], ["Ag", "4i", 0.3352, 0, 0.4492], ["Au", "2a", 0, 0, 0], ["In", "4i", 0.3385, 0, 0.778]], "relaxed_in": "r²SCAN", "starting_structure": "a calculated one from the Alexandria database"}, "values": {"plasma_frequency_eV": 7.6, "rms_fermi_velocity_1e5_m_per_s": 12.4, "resistivity_times_mean_free_path_1e-16_ohm_m2": 10.8, "lowest_plasma_frequency_eV": 7.2, "highest_plasma_frequency_eV": 7.82, "resistivity_times_mean_free_path_along_best_axis_1e-16_ohm_m2": 10.2, "resistivity_times_mean_free_path_along_worst_axis_1e-16_ohm_m2": 11.9}, "ground_state": {"method": "r²SCAN", "program": "dft", "energy_above_hull_meV_per_atom": 26, "magnetic_order": "none"}, "notes_on_the_results": {"notes": ["The plasma frequency is 7.82 eV at 12° from [101], 7.77 along b and 7.20 at 7° from [10−1], with a root mean square of 7.60. On their own k-mesh, these sums have 0.26 states per eV and atom at the Fermi level.", "The resistivity times λ is 10.2 × 10⁻¹⁶ Ω m² at 6° from [101], 10.5 along b and 11.9 along [10−1], with a harmonic mean of 10.8."]}, "run_times": {"this_property": ["r²SCAN single point with band energies, 18 runs (9 atoms, 288 k-points): from 9 s (bands at 134 k-points) to 26 s (bands at 885 k-points) on 16 vCPUs (AMD EPYC), summing to 5.9 min.", "BoltzTraP2, band interpolation and Boltzmann transport, 4 runs (9 atoms, 6 bands): from 15 s (404 irreducible k-points) to 45 s (2,731 irreducible k-points) on 4 vCPUs (AMD EPYC), summing to 94 s.", "BoltzTraP2, band interpolation and Boltzmann transport (9 atoms, 6 bands, 7,082 irreducible k-points): 4.8 min on 32 vCPUs (AMD EPYC).", "Together these used 4.2 vCPU-hours."]}}